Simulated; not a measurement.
{"formula": "BaCa6O(AsO4)4", "space_group": "R-3m", "property": "refractive index and optical absorption", "method": {"name": "r²SCAN by independent particles, moved to HSE06's gap, without excitons, local fields, phonons or spin–orbit coupling", "program": "dft", "known_error": "In our tests on 54 crystals with direct gaps over 1.2 eV, it missed the refractive index measured below the gap by 3% on average, while Abbe numbers were about a quarter too high, and absorption near the edge was often only half the measured."}, "notes": ["The remaining notes are on the crystal's structure and ground state.", "The gap in r²SCAN is typically 20 to 30% too narrow, by our tests."], "values": {"refractive_index_at_long_wavelengths": 1.75, "electronic_permittivity": 3.06, "refractive_index_at_589_nm": 1.77, "refractive_index_at_589_nm_by_polarisation": {"across c": 1.78, "along c": 1.76}, "birefringence_at_long_wavelengths": 0.013, "birefringence_at_589_nm": 0.013, "abbe_number": 48, "onset_of_direct_absorption_at_1_per_μm_eV": 4.68, "onset_above_band_gap_eV": 0.14, "onset_of_direct_absorption_at_10_per_μm_eV": 6.02, "direct_absorption_at_589_nm_per_μm": 0, "efficiency_of_an_ideal_solar_cell_0.5_μm_thick_by_direct_absorption_percent": 0.0}, "structure": {"cell": {"a": 7.249, "c": 25.952}, "sites": [["Ba", "3a", 0, 0, 0], ["Ca", "18h", 0.1535, 0.8465, 0.4373], ["As", "6c", 0, 0, 0.1343], ["As", "6c", 0, 0, 0.3171], ["O", "3b", 0, 0, 0.5], ["O", "6c", 0, 0, 0.1995], ["O", "6c", 0, 0, 0.383], ["O", "18h", 0.1252, 0.8748, 0.707], ["O", "18h", 0.1277, 0.8723, 0.116]], "relaxed_in": "r²SCAN", "starting_structure": "a guess, made by putting other elements into another crystal's structure, and relaxing or resizing it with learned potentials"}, "ground_state": {"method": "r²SCAN", "program": "dft", "energy_above_hull_meV_per_atom": 0, "magnetic_order": "none"}, "notes_on_the_results": {"notes": ["Every transition is moved up by 1.05 eV, which makes the least direct gap 4.55 eV, as in HSE06. That is also its band gap.", "The transition across r²SCAN's least direct gap, at Γ, is weak: its Kane energy 2|p|²/m is 0.68 eV, as a mean over polarisations (1.0 across c and 0.00 along c). That is summed over the 2 transitions within about 0.03 eV of the lowest. The first transition at that point whose mean Kane energy is 1 eV or more lies 1.95 eV higher.", "Some polarisation reaches 1 per μm at 4.61 eV, and at 5.04 eV all of them do, a spread of 0.43 eV. By axis, it is first reached at 4.61 eV across c and 5.04 eV along c.", "Up to 12 eV, the mean ε₂, smoothed, has peaks of 0.52 at 6.0 eV, 4.2 at 9.3 eV and 3.4 at 11.5 eV.", "The onsets share the error of HSE06's gap. In our tests on crystals other than halides to which it gave 4 to 6 eV, HSE06 missed 14 measured band gaps by 0.4 eV on average, nearly always too narrow, and 28 edges of absorption by as much, either way."]}, "run_times": {"this_property": ["HSE06 single point with band energies (28 atoms, 16 k-points, bands at 3 k-points): 32 s on 16 vCPUs (AMD EPYC).", "r²SCAN single point with independent-particle optics, 2 runs (28 atoms, 50 k-points): 26 s (1 k-point for the optics, 84 empty bands) and 11 min (119 empty bands) on 4 vCPUs (AMD EPYC).", "Together these used 55 vCPU-minutes."]}}